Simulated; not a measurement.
{"formula": "Sr2RhSb2", "space_group": "C2/m", "property": "Mössbauer parameters", "of": {"nucleus": "121Sb"}, "method": {"name": "r²SCAN+rVV10", "program": "dft", "known_error": "In our tests its isomer shifts missed 16 measured ones by 0.5 mm/s on average, and its quadrupole couplings missed 83 measured ones of various elements, three of them Sb's, by 10% in the median."}, "notes": ["The parameters are for atoms at rest. Velocities are for the γ ray of 37.13 keV. The coupling is eQVzz, for the ground level's tabulated quadrupole moment Q of −543 mb (Stone, IAEA, INDC(NDS)-0833, 2021). A site's number counts its element's sites in the structure's order.", "The isomer shift is against InSb, from the density at the nucleus by a straight line that is fitted to the measured shifts of 16 sites. In our tests that line put InSb itself at +0.47 mm/s, and not at zero. How well it ranks similar crystals hasn't been tested.", "Spin–orbit coupling is left out, which can move the gradients at and beside Sb. In our tests it moved some heavy elements' by next to nothing, and Bi's in Bi₂Se₃ by over half.", "Where the asymmetry is near 1, the signs and Vzz's axis say little."], "values": {"sites": {"Sb1": {"isomer_shift_mm_per_s": 0.85, "quadrupole_coupling_mm_per_s": -6.89, "Vzz_1e21_V_per_m2": 15.7, "asymmetry": 0.46, "Vzz_axis": "at 77° to its shortest bond (to Rh)"}, "Sb2": {"isomer_shift_mm_per_s": 0.98, "quadrupole_coupling_mm_per_s": 3.39, "Vzz_1e21_V_per_m2": -7.73, "asymmetry": 0.93, "Vzz_axis": "along b"}}, "mean_isomer_shift_mm_per_s": 0.91}, "structure": {"cell": {"a": 11.807, "b": 4.576, "c": 12.024, "beta": 118.88}, "sites": [["Sr", "4i", 0.0087, 0, 0.1577], ["Sr", "4i", 0.1727, 0, 0.6108], ["Rh", "4i", 0.2932, 0, 0.1473], ["Sb", "4i", 0.3212, 0, 0.9368], ["Sb", "4i", 0.4771, 0, 0.6428]], "relaxed_in": "r²SCAN+rVV10", "starting_structure": "a calculated one from the Alexandria database"}, "ground_state": {"method": "r²SCAN+rVV10", "program": "dft", "energy_above_hull_meV_per_atom": 80, "magnetic_order": "none"}, "notes_on_the_results": {"notes": ["By Löwdin's projections, Sb1's valence shell holds 1.50 s and 3.42 p electrons, of which the p orbital along the axis of Vzz holds 1.06 electrons, and the two across it 1.18 each on average; Sb2's valence shell holds 1.48 s and 3.81 p electrons, of which the p orbital along the axis of Vzz holds 1.32 electrons, and the two across it 1.24 each on average. These counts move charge from anions to cations, so they compare only between sites with like neighbours, and to about 0.03 electron. In our tests an imbalance of under 0.2 electron followed the gradient poorly. In a few test crystals an s electron was worth about −19 mm/s of shift, and a p electron +1."]}, "run_times": {"this_property": ["r²SCAN+rVV10 single point with electric field gradients, 2 runs (10 atoms): 37 s (800 k-points) and 44 s (1,512 k-points) on 16 vCPUs (AMD EPYC).", "r²SCAN+rVV10 single point (10 atoms, 384 k-points): 22 s on 16 vCPUs (AMD EPYC).", "Together these used 27 vCPU-minutes."]}}